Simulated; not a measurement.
{"formula": "C17H14N4OS", "space_group": "P-1", "property": "refractive index and optical absorption", "method": {"name": "r²SCAN+rVV10 by independent particles, moved to HSE06's gap, without excitons, local fields, phonons or spin–orbit coupling", "program": "dft", "known_error": "In our tests on three crystals of molecules or rare-gas atoms the refractive index was 6 to 9% too high, partly because their relaxed cells are denser than the measured ones."}, "notes": ["Local fields, which are strong in a molecule or a molecular ion, would lower the index most along its bonds, and can halve the birefringence, though they hardly changed a carbonate's.", "The onsets rest on HSE06's gap, which is too narrow in such crystals, and leave out excitons, which lower a real edge and so take back much of that error, or reverse it. In our two tests, that gap lay 0.3 and 0.4 eV above the measured edge of absorption.", "Coordinates of k are in the reciprocal axes of the conventional cell.", "The remaining notes are on the crystal's structure and ground state.", "In a crystal of molecules, the gap in r²SCAN+rVV10 was typically 35 to 45% narrower than by G₀W₀ in our tests."], "structure": {"cell": {"a": 7.657, "b": 9.632, "c": 9.916, "alpha": 98.77, "beta": 97.02, "gamma": 98.61}, "sites": [["C", "2i", 0.0063, 0.4245, 0.3421], ["C", "2i", 0.0108, 0.7794, 0.5666], ["C", "2i", 0.0235, 0.7488, 0.1246], ["C", "2i", 0.0314, 0.7464, 0.9848], ["C", "2i", 0.1185, 0.8619, 0.2219], ["C", "2i", 0.1347, 0.8589, 0.9426], ["C", "2i", 0.175, 0.5741, 0.6586], ["C", "2i", 0.1923, 0.7869, 0.5625], ["C", "2i", 0.2248, 0.9749, 0.1808], ["C", "2i", 0.2307, 0.9724, 0.0397], ["C", "2i", 0.2774, 0.6821, 0.6096], ["C", "2i", 0.3275, 0.0936, 0.281], ["C", "2i", 0.4127, 0.6011, 0.1849], ["C", "2i", 0.4254, 0.2248, 0.2417], ["C", "2i", 0.473, 0.2601, 0.6138], ["C", "2i", 0.4738, 0.2791, 0.8673], ["C", "2i", 0.4763, 0.6908, 0.6185], ["H", "2i", 0.0452, 0.3423, 0.0896], ["H", "2i", 0.0582, 0.1389, 0.4685], ["H", "2i", 0.0578, 0.3387, 0.843], ["H", "2i", 0.091, 0.5084, 0.3068], ["H", "2i", 0.1105, 0.8641, 0.3302], ["H", "2i", 0.1391, 0.859, 0.8338], ["H", "2i", 0.2349, 0.4889, 0.6953], ["H", "2i", 0.266, 0.8744, 0.5247], ["H", "2i", 0.3096, 0.0601, 0.0058], ["H", "2i", 0.3326, 0.2843, 0.1924], ["H", "2i", 0.3798, 0.3238, 0.9286], ["H", "2i", 0.4379, 0.7716, 0.0682], ["H", "2i", 0.481, 0.8012, 0.8293], ["H", "2i", 0.4871, 0.4146, 0.4018], ["O", "2i", 0.3237, 0.4991, 0.1046], ["N", "2i", 0.0889, 0.3234, 0.3863], ["N", "2i", 0.3421, 0.0953, 0.4126], ["N", "2i", 0.4213, 0.6205, 0.3253], ["N", "2i", 0.4482, 0.2213, 0.4774], ["S", "2i", 0.3612, 0.1535, 0.7167]], "relaxed_in": "r²SCAN+rVV10", "starting_structure": "a measured one from the Crystallography Open Database"}, "values": {"refractive_index_at_long_wavelengths": 1.89, "electronic_permittivity": 3.58, "refractive_index_at_589_nm": 1.98, "refractive_index_at_589_nm_by_polarisation": {"at 32° from a": 1.69, "at 48° from c": 1.96, "at 42° from c": 2.26}, "birefringence_at_long_wavelengths": 0.43, "birefringence_at_589_nm": 0.566, "abbe_number": 12, "onset_of_direct_absorption_at_1_per_μm_eV": 3.54, "onset_above_band_gap_eV": 0.08, "onset_of_direct_absorption_at_10_per_μm_eV": 3.55, "direct_absorption_at_589_nm_per_μm": 0, "efficiency_of_an_ideal_solar_cell_0.5_μm_thick_by_direct_absorption_percent": 1.1}, "ground_state": {"method": "r²SCAN+rVV10", "program": "dft", "energy_above_hull_meV_per_atom": 239, "magnetic_order": "none"}, "notes_on_the_results": {"notes": ["Every transition is moved up by 0.75 eV, which makes the least direct gap 3.54 eV, as in HSE06. The band gap in HSE06 is 3.46 eV, and without phonons nothing is absorbed between the two.", "The transition across r²SCAN+rVV10's least direct gap, at the zone-boundary point k = (0, 0.5, 0), is forbidden or nearly so: its Kane energy 2|p|²/m is under 0.01 eV. The first transition at that point whose mean Kane energy is 1 eV or more lies 0.16 eV higher. But absorption is strong just above that gap, so the transition across the least direct gap doesn't describe the edge.", "Some polarisation reaches 1 per μm at 3.54 eV, and at 4.25 eV all of them do, a spread of 0.71 eV. The first polarisation lies at 41° from c and the last at 41° from a, 65° apart. In between, the strongest absorption falls back to 0.10 per μm, at 4.12 eV.", "Up to 11 eV, the mean ε₂, smoothed by 0.1 eV, has peaks of 6.1 at 3.8 eV and 4.7 at 6.3 eV.", "The remaining notes are on the crystal's structure and ground state.", "Its volume ends 7% smaller than in the measured structure from which it began. The calculation leaves out thermal and zero-point expansion."]}, "run_times": {"this_property": ["HSE06 single point with band energies (74 atoms, 18 k-points, bands at 8 k-points): 50 s on 32 vCPUs (Intel Xeon).", "r²SCAN+rVV10 single point with independent-particle optics (74 atoms, 36 k-points, 288 bands, k·p interpolation between the k-points): 1.9 min on 16 vCPUs (Intel Xeon).", "r²SCAN+rVV10 single point with independent-particle optics (74 atoms, 36 k-points, 1 k-point for the optics, 102 empty bands): 69 s on 16 vCPUs (Intel Xeon).", "Together these used 75 vCPU-minutes."]}}